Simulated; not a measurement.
{"property": "formation energy and charge levels of a defect in a 2D semiconductor or insulator", "host": "monolayer PtSe₂ (1T)", "formula": "PtSe2", "defect": "Lu on a site of Pt", "symbol": "Lu_Pt", "series": ["Atoms on a site of Pt, in monolayer PtSe₂, with what is put in changing", "Monolayers with Lu on the site of a cation, with the host changing"], "method": "Plane-wave PAW DFT in our DFT code, on a free-standing monolayer that repeats only in its plane, with no symmetry and no vibrations. r²SCAN+rVV10 made 53 rough relaxations in a cell of 36 sites at one k-point, from different sites, remade bonds, random moves and net spins, and from the lowest neutral shapes among 120 relaxations in a learned potential. The search had no starts from the learned potential PET-MAD. In 3,051 other cases its starts gave a neutral form over 0.1 eV (4% of a typical gap) below the other first starts' in 1.0%, and such a form of another defect in 2.4%. That test covered only neutral states. r²SCAN+rVV10 relaxed the lowest few at each charge in the main cell of 75 sites at Γ, and HSE06, which has no dispersion here, relaxed the lowest few of those, and each charge's shape at the next. r²SCAN+rVV10 also tried HSE06's lowest. rev-vdW-DF2 relaxed only r²SCAN+rVV10's lowest, or failing that HSE06's. Each of these three functionals has its own lattice, which is held. Forces were brought under 0.025 eV/Å. The charges from −2 to +2 were tried. The screened hybrid is a single point on HSE06's structure. It is r²SCAN with a share of exact exchange that follows the sheet's calculated screening, from 6% at short range to 100% at long range. Spin–orbit coupling is only in the values that name it, which are single points with any moment along the normal. Each listed charge's lowest state in the main cell was tested by our DFT code's search for lower electronic states. A charged cell is corrected to a lone defect by our own form of the dielectric-slab correction (after Komsa and others, Phys. Rev. X 4, 031044), with r²SCAN+rVV10's static polarisabilities and the far atoms' potentials.", "lab_check_and_known_error": "This kind missed its lab check for levels, sites and ionisation energies, and passed it for the type of doping. The levels were measured by tunnelling in Mo and W dichalcogenides on substrates, while these sheets are free, and are themselves uncertain by 0.1 to 0.35 eV. With spin–orbit shifts added, HSE06's one-electron levels missed 21 measured depths by 0.30 eV on average (14% of the gap, against a mark of 10%), mostly by being shallower, and ordered 87% of clearly different pairs rightly. Its charge transition levels missed 12 by 0.29 eV (15%), the screened hybrid's by 0.27 (14%), and both ordered only 55% rightly. HSE06 had the measured type of doping in 24 of 26 cases, and the site, shape or spin in 10 of 14, some of them measured on thicker crystals, and two hosts' ionisation energies missed by 3% on average. Before doubtful measurements were set aside those were 25 of 29, 10 of 15 and, for three hosts, 6%. No formation energy was checked against a measurement. In r²SCAN+rVV10, and mostly in Mo and W dichalcogenides, a cell about twice as large moved formation energies and levels by 0.02 eV on average (under 1% of the mean energy or gap), though a shallow carrier's can move by 0.2. In that functional VASP repeated 49 formation energies to 0.02 eV on average (0.7% of their mean size), and 99 levels to under 0.01 eV (0.3% of the gap). In 59 cases from across this kind, a search with three times the starts found an HSE06 state that was over 0.1 eV lower (4% of a typical gap) at 10 of 195 charges, by up to 0.85 eV, though at none in a Mo or W dichalcogenide.", "definitions": "A defect counts as named while its guests stay near their sites and no other atom leaves its own by most of a bond. Other defects of the same atoms, such as swaps, weren't searched in full. Charge transition levels are thermodynamic, between the lowest shapes and spins found at each charge, and include the weakly screened energy of charging a sheet in vacuum. Of the band gaps, only the screened hybrid's and G₀W₀'s have that energy too, so a level just beyond another method's edge (a negative depth) can be inside a free sheet's gap. The screened hybrid's depths can be a few tenths of an eV too large, as its gap is mostly wider than G₀W₀'s and lacks spin–orbit coupling. A substrate or a dielectric would narrow the gap, and make donors and acceptors shallower. A carrier spreads over the cell if its mean weight on the outer half of the atoms is over 60% of that on all. A charge that is only such a carrier isn't counted, and a method that doesn't hold a charge has no value for its levels. A defect that is positive at mid-gap acts as a donor, and one that is negative as an acceptor, while a neutral one may still be a deep trap. There two charges are given where a level lies within 0.1 eV, and a neutral defect's spread carrier counts as given up. The screening length is 2π times the in-plane polarisability. One-electron levels are Kohn–Sham eigenvalues above that method's valence band, aligned by the far atoms with no charge correction. They're among the ten bands on either side of the last filled one, less those that spread over the cell. Without spin or spin–orbit coupling each holds two electrons. HSE06's solid reservoirs have r²SCAN+rVV10's cells, which are scaled to its own minimum unless they hold layers, chains or molecules. In a limit that is rich in one of the host's elements, the monolayer sets the other's, and no further compound is considered. A method in which the monolayer is unstable against its elements has no such limits. Heights count from the bent sheet, and nearest atoms are in Å from the defect's middle, with z along the normal. Moments are Hirshfeld's. A small v is a vacancy.", "notes": ["HSE06 suits metals poorly, so its formation energies that rest on metallic Pt are less sure, though the levels don't rest on that. In HSE06, r²SCAN+rVV10 and rev-vdW-DF2 that metal has a cohesion of about 4.9, 6.1 and 5.9 eV an atom.", "Lu_Pt(+1) ended with other moments in r²SCAN+rVV10 with spin–orbit coupling than it started with.", "In HSE06 the level to the charge +2 lies well inside the valence band, and isn't listed.", "At the charge -2, r²SCAN+rVV10 didn't hold a further electron at the defect.", "In HSE06 the charge +1 is stable over less than 0.15 eV, which is within the method's error."], "host_values": {"lattice_constants_Å": {"HSE06": [3.692], "r²SCAN+rVV10": [3.684], "rev-vdW-DF2": [3.719]}, "bonds_in_HSE06_Å": {"Pt–Se": [2.5]}, "band_gap_eV": {"HSE06": 1.98, "screened hybrid": 2.47, "r²SCAN+rVV10": 1.57, "rev-vdW-DF2": 1.3, "r²SCAN+rVV10 with spin–orbit coupling": 1.4, "G₀W₀ from r²SCAN, on HSE06's structure": 2.35}, "valence_band_from_the_vacuum_eV": {"HSE06": -6.13, "screened hybrid": -6.44, "r²SCAN+rVV10": -5.95, "rev-vdW-DF2": -5.86, "r²SCAN+rVV10 with spin–orbit coupling": -5.75}, "static_screening_length_in_r²SCAN+rVV10_Å": 45.9, "formation_energy_eV_per_formula_unit": {"HSE06": -1.55, "r²SCAN+rVV10": -1.06, "rev-vdW-DF2": -0.88}}, "formation_energy_when_neutral_eV": {"from hcp Lu and fcc Pt": {"HSE06": -2.32, "r²SCAN+rVV10": -2.85, "rev-vdW-DF2": -2.54}, "on the two limits": "They are lower bounds, since a guest's own compounds with the host's elements may form first, which can raise them by several eV.", "Pt-rich, with Lu from hcp Lu": {"HSE06": -2.32, "r²SCAN+rVV10": -2.85, "rev-vdW-DF2": -2.54}, "Se-rich, with Lu from hcp Lu": {"HSE06": -3.87, "r²SCAN+rVV10": -3.91, "rev-vdW-DF2": -3.42}}, "charge_with_the_Fermi_level_at_mid_gap": {"HSE06": "-1", "screened hybrid": "0 or -1", "r²SCAN+rVV10": "0 or -1", "rev-vdW-DF2": "0"}, "charges_stable_within_the_gap": {"HSE06": [1, 0, -1], "screened hybrid": [1, 0, -1]}, "charge_transition_levels": [{"transition": "(+1/0)", "from_the_vacuum_eV": {"HSE06": -6.1, "screened hybrid": -6.05, "r²SCAN+rVV10": -5.95, "rev-vdW-DF2": -5.89, "r²SCAN+rVV10 with spin–orbit coupling": -5.89}, "above_the_valence_band_eV": {"HSE06": 0.03, "screened hybrid": 0.39, "r²SCAN+rVV10": 0.0, "rev-vdW-DF2": -0.03, "r²SCAN+rVV10 with spin–orbit coupling": -0.14}, "below_the_conduction_band_eV": {"HSE06": 1.95, "screened hybrid": 2.08, "r²SCAN+rVV10": 1.58, "rev-vdW-DF2": 1.33, "r²SCAN+rVV10 with spin–orbit coupling": 1.54}}, {"transition": "(0/-1)", "from_the_vacuum_eV": {"HSE06": -5.33, "screened hybrid": -5.25, "r²SCAN+rVV10": -5.13, "rev-vdW-DF2": -5.07, "r²SCAN+rVV10 with spin–orbit coupling": -5.04}, "above_the_valence_band_eV": {"HSE06": 0.8, "screened hybrid": 1.2, "r²SCAN+rVV10": 0.82, "rev-vdW-DF2": 0.79, "r²SCAN+rVV10 with spin–orbit coupling": 0.71}, "below_the_conduction_band_eV": {"HSE06": 1.18, "screened hybrid": 1.28, "r²SCAN+rVV10": 0.76, "rev-vdW-DF2": 0.52, "r²SCAN+rVV10 with spin–orbit coupling": 0.68}}], "agreement_of_the_methods": "HSE06, r²SCAN+rVV10 and rev-vdW-DF2 agree on the sign of the formation energy from the elements, and span 0.53 eV, or 19% of the largest. HSE06, screened hybrid, r²SCAN+rVV10 and rev-vdW-DF2 disagree on its charge at mid-gap, though a level lies close to there. From the vacuum, the 4 functionals' (+1/0) levels span 0.21 eV, or 11% of HSE06's gap. From the vacuum, the 4 functionals' (0/-1) levels span 0.26 eV, or 13% of HSE06's gap.", "states": [{"charge": 1, "method": "HSE06", "net_spin_μB": 2, "structure": "One Lu lies on a site of Pt, with 6 Se at 2.80 Å and 6 Pt at 3.68 Å.", "largest_moments_μB": ["Se 0.19", "Se 0.19", "Se 0.19", "Se 0.19", "Se 0.19", "Se 0.19"], "Bader_charges_e": ["Lu +1.87"], "one_electron_levels_in_the_gap_eV": {"HSE06": ["0.47 (×2): down, empty, 83% on Se, 15% on Pt"], "r²SCAN+rVV10 with spin–orbit coupling": ["0.16 (×2): empty"]}, "charge_correction_eV": 0.69, "nearest_atoms": ["Lu 0.00 0.00 0.00", "Se 0.00 -2.36 -1.50", "Se 2.04 1.18 -1.50", "Se 2.04 -1.18 1.50", "Se -2.04 -1.18 1.50", "Se -2.04 1.18 -1.50", "Se 0.00 2.36 1.50", "Pt -1.84 3.18 0.00", "Pt -3.68 0.00 0.00", "Pt 3.68 0.00 0.00", "Pt 1.84 -3.19 0.00", "Pt 1.84 3.18 0.00", "Pt -1.84 -3.19 0.00"], "next_states_found": [{"higher_by_eV": {"HSE06": 0.06}, "net_spin_μB": 0, "structure": "One Lu lies on a site of Pt, with 6 Se at 2.80 Å and 6 Pt at 3.68 Å. Its moments are opposed (a broken-symmetry state), so this isn't a true gap between multiplets."}]}, {"charge": 0, "method": "HSE06", "net_spin_μB": 1, "structure": "One Lu lies on a site of Pt, with 6 Se at 2.79 (×4) and 2.80 (×2) Å and 6 Pt at 3.67 (×2), 3.70 (×2) and 3.73 (×2) Å.", "largest_moments_μB": ["Se 0.16", "Se 0.16", "Se 0.10", "Se 0.10"], "Bader_charges_e": ["Lu +1.90"], "one_electron_levels_in_the_gap_eV": {"HSE06": ["0.13: up, filled, 86% on Se, 12% on Pt", "0.21: up, filled, 85% on Se, 13% on Pt", "0.27: down, filled, 84% on Se, 14% on Pt", "0.57: down, empty, 82% on Se, 15% on Pt"], "r²SCAN+rVV10 with spin–orbit coupling": ["0.03: filled", "0.13: filled", "0.21: filled", "0.34: empty"]}, "nearest_atoms": ["Lu 0.00 0.00 0.01", "Se -0.01 -2.36 -1.47", "Se 2.03 1.21 -1.48", "Se 0.02 2.37 1.47", "Se -2.03 -1.20 1.49", "Se 2.04 -1.19 1.50", "Se -2.03 1.19 -1.50", "Pt -3.66 0.00 -0.01", "Pt 3.67 0.01 0.01", "Pt 1.84 -3.20 0.02", "Pt -1.83 3.21 -0.02", "Pt -1.86 -3.23 0.01", "Pt 1.86 3.24 -0.01"]}, {"charge": -1, "method": "HSE06", "net_spin_μB": 0, "structure": "One Lu lies on a site of Pt, with 6 Se at 2.79 Å and 6 Pt at 3.71 Å.", "Bader_charges_e": ["Lu +1.93"], "one_electron_levels_in_the_gap_eV": {"HSE06": ["0.37 (×2): filled, 84% on Se, 14% on Pt"], "r²SCAN+rVV10 with spin–orbit coupling": ["0.25 (×2): filled", "0.44 (×2): filled"]}, "charge_correction_eV": 0.78, "nearest_atoms": ["Lu 0.00 0.00 0.00", "Se 0.00 2.37 1.47", "Se 0.00 -2.36 -1.48", "Se -2.05 1.19 -1.47", "Se 2.04 1.19 -1.47", "Se 2.05 -1.18 1.48", "Se -2.05 -1.18 1.47", "Pt 1.85 -3.21 0.00", "Pt -1.86 -3.21 0.00", "Pt 3.71 0.01 0.00", "Pt -1.86 3.22 0.00", "Pt -3.72 0.01 0.00", "Pt 1.85 3.22 0.00"]}], "run_times": ["r²SCAN+rVV10 single point in our DFT code (36 atoms): 16 s on 4 vCPUs (AMD EPYC).", "r²SCAN+rVV10 rough relaxations of the search, up to eight in turn, in our DFT code, 13 runs (36 atoms): 41 to 1,045 s each on 4 vCPUs (AMD EPYC 9755).", "relaxations with a learned potential, and not DFT (36 atoms): 2 s on one shared H100.", "r²SCAN+rVV10 single point in our DFT code, 6 runs (75 atoms): 33 to 161 s each on 16 vCPUs (AMD EPYC, AMD EPYC 9755).", "r²SCAN+rVV10 relaxation in our DFT code, 7 runs (75 atoms): 102 to 376 s each on 16 vCPUs (AMD EPYC 9755).", "HSE06 single point in our DFT code (75 atoms): 15 s on one H200.", "HSE06 relaxation in our DFT code, 7 runs (75 atoms): 13 to 26 s each on one H100.", "HSE06 search for a lower electronic state in our DFT code, 4 runs (75 atoms): 24 to 53 s each on one H100.", "r²SCAN+rVV10 search for a lower electronic state in our DFT code, 5 runs (75 atoms): 328 to 1,821 s each on 16 vCPUs (AMD EPYC 9755).", "screened hybrid single point in our DFT code (75 atoms): 23 s on one H200.", "screened hybrid single point with a search for a lower electronic state in our DFT code, 4 runs (75 atoms): 44 to 115 s each on one H100.", "rev-vdW-DF2 single point in our DFT code (75 atoms): 21 s on 16 vCPUs (AMD EPYC).", "rev-vdW-DF2 relaxation with a search for a lower electronic state in our DFT code, 4 runs (75 atoms): 69 to 276 s each on 16 vCPUs (AMD EPYC 9755).", "r²SCAN+rVV10 spin–orbit single point in our DFT code (75 atoms): 12 s on one H100.", "r²SCAN+rVV10 spin–orbit single point with a search for a lower electronic state in our DFT code, 4 runs (75 atoms): 19 to 43 s each on one H100."]}